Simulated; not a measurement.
{"formula": "Si", "space_group": "P6_3/mmc", "property": "Bader charges", "method": {"name": "r²SCAN, with Bader's analysis of the density", "program": "our DFT code", "known_error": "In our tests on over 100 crystals, our DFT code's and VASP's mean charges of an element differed by 0.01 e in the median, and by about 0.3 e at most, in perchlorates, where our DFT code's match a calculation with all the electrons."}, "notes": ["A Bader charge is not an oxidation state: in a salt it's usually smaller, and in an alloy it also counts how the atoms share the space.", "Our own script averages the atoms' charges, and gives any maximum of the density on a bond between two like atoms of a non-metal or metalloid to those atoms."], "caution": "The crystal's structure or ground state is in some doubt; see the notes after the results.", "structure": {"cell": {"a": 3.832, "c": 6.341}, "sites": [["Si", "4f", "1/3", "2/3", 0.0631]], "relaxed_in": "r²SCAN", "starting_structure": "a calculated one from the Materials Project"}, "values": {"mean_charges_e": {"Si": 0.0}, "mean_basin_volumes_Å3": {"Si": 20.2}}, "ground_state": {"method": "r²SCAN", "program": "our DFT code", "energy_above_hull_meV_per_atom": 13, "magnetic_order": "none"}, "notes_on_the_results": {"notes": ["The remaining notes are on the crystal's structure and ground state.", "Another structure of this formula, a measured one (COD 4104917) in space group Fd-3m, lies 13 meV per atom below the crystal.", "At its size, the gap in r²SCAN is typically 20 to 40% too narrow, by our tests, and can be under half the real one."]}, "run_times": {"this_property": ["Our DFT code, r²SCAN single point with Bader charges (4 atoms, 600 k-points): 2 s on 4 vCPUs (AMD EPYC)."]}}